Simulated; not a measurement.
{"formula": "Sr2ScGaTe5", "space_group": "Cmc2_1", "property": "surface energy and band edges", "of": {"face": "(0 0 1)", "terminations": ["Sr, with Te at 0.22 Å beneath it as cut", "Te, with Sr at 0.72 Å, Te at 1.41 Å and Ga at 2.25 Å beneath it as cut"]}, "method": {"name": "r²SCAN+rVV10 on a slab", "program": "dft"}, "notes": ["The slab's two sides differ, so its energy and stress are their means, and any pair of numbers is in the order of the terminations.", "The slab is bare and stoichiometric. A learned potential (PET-OMat) chose its cut.", "The values leave out spin–orbit coupling.", "The remaining notes are on the crystal's structure and ground state.", "Without spin–orbit coupling, a narrow gap in r²SCAN+rVV10 of a compound of Sb, Te, Hg or Tl can be too wide as well as too narrow.", "With spin–orbit coupling a gap in r²SCAN+rVV10 is usually too narrow, so it needn't be nearer the real one than the gap without."], "caution": "Some of these results are doubtful; see the notes after them.", "structure": {"cell": {"a": 4.292, "b": 19.579, "c": 13.624}, "sites": [["Sr", "4a", 0, 0.1202, 0], ["Sr", "4a", 0, 0.1281, 0.3635], ["Sc", "4a", 0, 0.207, 0.6594], ["Ga", "4a", 0, 0.4388, 0.2514], ["Te", "4a", 0, 0.0488, 0.6376], ["Te", "4a", 0, 0.2923, 0.0162], ["Te", "4a", 0, 0.3093, 0.313], ["Te", "4a", 0, 0.3523, 0.6796], ["Te", "4a", 0, 0.4983, 0.9162]], "relaxed_in": "r²SCAN+rVV10", "starting_structure": "a calculated one from the Alexandria database", "slab": {"atoms": 36, "thickness_A": 27.2, "surface_cell": {"a": 4.29, "b": 10.02, "gamma": 77.6}}}, "values": {"mean_surface_energy_J_per_m2": null, "ionisation_energy_eV": null, "electron_affinity_eV": null}, "ground_state": {"method": "r²SCAN+rVV10", "program": "dft", "energy_above_hull_meV_per_atom": 16, "magnetic_order": "none"}, "notes_on_the_results": {"notes": ["As cut, the slab has an electric field inside, from a polar cut or from charge that passes between its sides, and it wasn't relaxed. Another termination of this face needn't have one. Such a field tilts a slab's levels, and makes its energy depend on its thickness. So its figures are unreliable, and none is given as a value.", "The cut breaks 14.3 Sr–Te (3.37 to 3.61 Å) bonds per nm², besides 2.4 Sr–Te (4.04 Å) contacts, for the two new faces together."], "on_the_method": {"known_error": "None applies, since it gives no value."}}, "run_times": {"this_property": ["The learned potential PET-OMat, first guess at the structure, which DFT may not use (18 atoms): 9 s on 4 vCPUs (Intel Xeon).", "The learned potential PET-OMat, screening and relaxations of candidate slabs, 4 runs (at most 128 atoms): from 68 s (1 face) to 8.6 min (14 faces) on 16 vCPUs (AMD EPYC), summing to 13 min.", "r²SCAN+rVV10 relaxation in a fixed cell, 9 runs (cell with vacuum): from 82 s (36 atoms, 12 k-points, 6 steps) to 9.8 min (90 atoms, 4 k-points, 13 steps) on 16 vCPUs (Intel Xeon), summing to 42 min.", "r²SCAN+rVV10 single point, 25 runs: from 16 s (18 atoms, 63 k-points) to 8.6 min (54 atoms, 52 k-points, cell with vacuum) on 16 vCPUs, summing to 71 min.", "r²SCAN+rVV10 single point with band energies, 5 runs: from 16 s (18 atoms, 60 k-points, bands at 1 k-point) to 20 min (144 atoms, 6 k-points, bands at 9 k-points, cell with vacuum) on 16 vCPUs (Intel Xeon), summing to 50 min.", "r²SCAN+rVV10 single point with band energies (18 atoms, 40 k-points, bands at 1 k-point): 59 s on 4 vCPUs (Intel Xeon).", "HSE06 single point (18 atoms, 24 k-points): 36 s on 32 vCPUs (Intel Xeon).", "HSE06 single point, 2 runs (36 atoms, 8 k-points, cell with vacuum): 2.8 to 9.5 min each on 16 vCPUs (Intel Xeon).", "Together these used 51 vCPU-hours.", "These runs were for 8 cuts of its faces together."]}}